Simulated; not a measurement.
{"material": "amorphous SiO₂/largely crystalline HfO₂ with an oxide layer of 50% Al and 50% W", "family": "dipole layers between amorphous silica and largely crystalline hafnia", "design": {"dopant": "Al", "codopant": "W", "share": 50}, "added_cations_1e14_per_cm2": {"Al": 3.63, "W": 3.63}, "method": "Learned potentials made this structure. NEP89 quenched the two films, and PET-MAD relaxed them, and then, with every mass set to 25 u, melted the middle of the stack at 5000 K, held it at 3200 K for 4.5 ps, cooled it to 1400 K in 9 ps and then to 100 K, and relaxed it. r²SCAN at 500 eV (PAW, Γ point, dipole correction) then relaxed it for up to 12 steps, towards 0.12 eV/Å. Atoms tagged 0 stayed where the potentials put them, and those tagged 2 moved as one body. The undoped stacks' and crystalline oxides' values were calculated beforehand in the DFT code, with the same PAW files. A threshold shift is the vacuum step of a blank, which is the same stack with a layer of HfO₂, less this stack's.", "check_against_measurements": "This method missed its check: for six elements, differences between mean shifts were 0.32 V off, where 0.25 was allowed and predicting no change gives 0.44. That supports a large change's direction, and not its size. The other quantities are unchecked. Measured with Al alone, in other stacks: +40 mV for each 10¹⁴/cm² (Suarez-Segovia et al., IEEE Electron Device Letters), and +0.12 V for 0.56 nm of its oxide (Zheng et al., IEEE Transactions on Electron Devices, 2022). No measured shift was compared for W.", "limits": "There is no silicon channel, gate metal or fixed charge, and the layer was put at the interface by hand. The potentials have no explicit long-range electrostatics. PET-MAD's energies favour large dipoles more than r²SCAN's do, so it probably exaggerates differences between layers. The slab's free faces can set its gap. The melt's height is fixed by an assumed volume for each oxide, which the added thickness mostly repeats.", "note": "This is one small glass. Its step scatters from glass to glass by 0.6 to 1.2 V, depending on the layer, so only the mean of many is a prediction. A state's shares are as the DFT code divides it among the atoms, and another division would give other shares.", "zero_of_the_shifts": "The blank only adds HfO₂ to HfO₂, which should shift nothing, yet its vacuum step lies 0.26 ± 0.05 V from that of the stack with no layer, for an unknown cause. So the zero of these shifts is unsure by about that much, and those from the blank were mostly more negative than the measured ones.", "threshold_shift_of_all_cells_V": {"mean": 0.095, "standard_error": 0.073, "cells": 124, "mean_from_the_stack_with_no_layer": 0.362}, "r2SCAN": {"vacuum_step_hafnia_less_silica_eV": -1.679, "slab_gap_eV": 2.827, "highest_filled_state_shares": {"Si": 0.02, "O": 0.96, "Hf": 0.0, "Al": 0.02, "W": 0.0}, "lowest_empty_state_shares": {"Si": 0.0, "O": 0.37, "Hf": 0.07, "Al": 0.01, "W": 0.55}, "threshold_shift_V": 0.431, "largest_force_left_eV_per_angstrom": 0.084, "dopants": {"Al": {"effective_coordination_number": 4.2, "oxygen_bond_angstrom": 1.803, "share_of_its_oxygens_on_Si": 0.5, "share_of_its_oxygens_on_Hf": 0.19}, "W": {"effective_coordination_number": 4.29, "oxygen_bond_angstrom": 1.826, "share_of_its_oxygens_on_Si": 0.11, "share_of_its_oxygens_on_Hf": 0.47}}, "Si_O_Si_bridges": 43, "oxygens_on_one_Si": 10, "O_O_bonds": 0}, "structure_from_the_learned_potentials": {"cell_angstrom": [10.5, 10.5, 30.0], "elements": "Si O O O O O O Si O Si O O Si O Si Si O O O O O O O Si O Si Si Si O Si O O Si O Si O O O Si Si O O O O O O Si Si O O O O O O Si Si O O O O O Si Si O O O O Si O Si O Si Hf O O Hf O O Hf Hf Hf O O Hf O O Hf O O O O O O Hf Hf O O Hf O O O O O O O O Hf O O Hf O O Hf Hf O O Hf O O O O O O Hf O Hf O O O Hf O O O Hf Hf Hf Hf O O O O O Hf Hf Al W O W O O W O O O Al O O W O O O Al O O O Al O O O O", "tags": "11101010101011101001100101010110001111101001011000011100110100110100000121111222111222112121221211121112111222122122121122212111121221212121222211111111111111111111111111", "positions_angstrom": [[6.924, 2.703, 11.082], [2.2, 0.087, 11.313], [1.899, 5.3, 11.066], [4.388, 4.452, 6.328], [2.63, 7.799, 11.734], [7.135, 4.186, 6.261], [2.848, 2.48, 12.131], [8.097, 5.47, 6.637], [7.871, 2.184, 12.235], [2.338, 1.19, 6.072], [6.59, 1.493, 10.018], [5.652, 2.505, 7.706], [5.45, 7.314, 9.882], [6.88, 6.542, 10.172], [0.647, 5.074, 12.134], [0.326, 8.301, 8.698], [8.425, 8.102, 12.245], [5.387, 7.601, 8.306], [7.51, 8.94, 7.239], [6.636, 9.742, 12.859], [4.208, 9.145, 13.258], [2.685, 3.723, 8.04], [7.8, 0.941, 7.83], [1.494, 1.546, 11.49], [9.202, 10.196, 5.684], [5.23, 9.644, 12.1], [0.176, 9.542, 6.015], [3.17, 6.286, 11.358], [9.549, 5.746, 5.936], [4.216, 2.039, 11.202], [10.358, 6.478, 12.047], [5.148, 8.707, 6.044], [6.307, 1.23, 8.477], [0.181, 9.492, 7.629], [1.758, 9.027, 11.143], [5.385, 3.101, 11.55], [9.664, 7.992, 9.826], [4.109, 6.434, 10.059], [7.318, 5.191, 9.365], [5.132, 10.328, 6.3], [3.943, 4.544, 14.718], [1.743, 5.409, 6.1], [5.978, 4.854, 8.542], [10.04, 3.956, 11.888], [0.517, 6.892, 7.907], [3.656, 2.03, 9.684], [3.963, 8.685, 14.768], [0.481, 6.482, 6.333], [0.49, 7.967, 5.548], [2.345, 2.781, 5.615], [3.814, 0.568, 5.755], [5.332, 8.653, 10.813], [1.638, 8.722, 9.552], [0.316, 1.51, 12.543], [2.765, 4.144, 6.47], [6.256, 7.944, 6.975], [7.616, 3.976, 10.366], [0.394, 0.626, 16.151], [8.501, 5.274, 8.212], [4.728, 0.606, 11.688], [6.557, 0.323, 5.637], [7.849, 10.387, 6.568], [7.349, 8.367, 13.394], [0.324, 9.024, 11.881], [1.267, 0.123, 5.443], [1.18, 2.205, 10.007], [5.297, 0.058, 7.926], [2.272, 2.344, 8.786], [1.971, 1.234, 7.656], [5.749, 4.013, 7.152], [7.004, 6.656, 6.357], [9.778, 7.858, 11.473], [9.947, 2.206, 24.122], [7.912, 8.779, 14.871], [7.374, 5.658, 18.914], [0.598, 5.591, 20.438], [9.776, 0.404, 20.57], [3.55, 3.954, 24.548], [2.107, 7.453, 23.027], [4.698, 5.703, 24.115], [2.905, 7.653, 19.114], [2.533, 9.439, 15.098], [4.632, 4.137, 20.446], [9.946, 5.705, 24.13], [5.947, 5.704, 22.53], [5.989, 0.452, 24.496], [0.44, 2.14, 20.425], [1.782, 7.518, 20.9], [8.798, 7.456, 24.557], [4.105, 5.649, 12.487], [8.801, 0.462, 24.557], [9.199, 9.083, 18.823], [8.799, 3.954, 24.552], [4.696, 9.2, 24.12], [0.333, 9.169, 20.437], [0.697, 9.198, 22.545], [5.81, 5.723, 15.67], [6.947, 9.258, 16.51], [4.168, 9.264, 18.922], [0.74, 3.956, 24.495], [6.999, 7.542, 20.886], [3.174, 7.008, 17.176], [9.819, 5.406, 18.72], [3.225, 9.202, 22.733], [9.868, 7.295, 20.243], [4.564, 7.229, 20.217], [3.105, 0.486, 19.266], [8.477, 2.206, 22.733], [0.741, 0.455, 24.495], [7.363, 7.455, 23.023], [2.433, 2.111, 14.733], [3.549, 7.453, 24.547], [9.948, 9.204, 24.132], [5.935, 5.787, 20.448], [8.476, 9.207, 22.746], [3.221, 5.703, 22.732], [8.267, 0.523, 19.149], [0.704, 2.204, 22.539], [1.81, 0.448, 20.896], [7.123, 0.397, 20.84], [0.695, 5.708, 22.543], [3.228, 2.202, 22.738], [5.99, 3.96, 24.495], [5.661, 2.244, 20.427], [3.55, 0.451, 24.551], [5.721, 9.199, 20.325], [1.876, 3.873, 20.889], [7.146, 3.964, 20.891], [1.625, 9.267, 18.932], [7.364, 0.456, 23.029], [1.791, 2.215, 18.969], [8.475, 5.706, 22.742], [5.989, 7.45, 24.491], [8.443, 3.845, 19.275], [7.36, 3.956, 23.023], [3.069, 3.813, 19.138], [4.696, 2.203, 24.128], [4.602, 0.453, 20.713], [5.95, 2.21, 22.545], [7.805, 4.019, 16.959], [0.74, 7.455, 24.505], [5.95, 9.199, 22.538], [2.112, 3.953, 23.022], [2.113, 0.452, 23.024], [6.738, 5.598, 17.189], [7.849, 2.436, 15.929], [2.134, 5.693, 19.148], [3.943, 5.559, 16.412], [3.013, 0.681, 17.152], [4.297, 2.168, 18.92], [2.04, 0.629, 15.702], [2.895, 4.256, 17.05], [6.364, 2.472, 15.133], [7.867, 0.74, 16.718], [2.723, 3.616, 13.79], [6.336, 7.122, 13.454], [5.076, 5.283, 17.924], [9.105, 7.202, 18.401], [3.839, 7.058, 14.825], [9.855, 3.9, 20.721], [7.524, 7.35, 17.23], [9.458, 2.594, 12.774], [10.27, 7.366, 17.191], [9.544, 2.174, 18.801], [5.143, 9.174, 15.796], [5.045, 6.037, 13.901], [1.386, 4.656, 13.525], [9.055, 2.61, 14.623], [6.725, 9.693, 18.562], [7.061, 2.247, 18.984]]}, "structure_after_r2SCAN": {"cell_angstrom": [10.5, 10.5, 30.0], "elements": "Si O O O O O O Si O Si O O Si O Si Si O O O O O O O Si O Si Si Si O Si O O Si O Si O O O Si Si O O O O O O Si Si O O O O O O Si Si O O O O O Si Si O O O O Si O Si O Si Hf O O Hf O O Hf Hf Hf O O Hf O O Hf O O O O O O Hf Hf O O Hf O O O O O O O O Hf O O Hf O O Hf Hf O O Hf O O O O O O Hf O Hf O O O Hf O O O Hf Hf Hf Hf O O O O O Hf Hf Al W O W O O W O O O Al O O W O O O Al O O O Al O O O O", "tags": "11101010101011101001100101010110001111101001011000011100110100110100000121111222111222112121221211121112111222122122121122212111121221212121222211111111111111111111111111", "positions_angstrom": [[6.928, 2.706, 11.069], [2.186, 0.063, 11.345], [1.833, 5.29, 10.969], [4.388, 4.452, 6.328], [2.588, 7.751, 11.73], [7.135, 4.186, 6.261], [2.844, 2.499, 12.079], [8.097, 5.47, 6.637], [7.862, 2.178, 12.229], [2.338, 1.19, 6.072], [6.602, 1.492, 10.014], [5.652, 2.505, 7.706], [5.444, 7.31, 9.874], [6.875, 6.543, 10.168], [0.6, 5.07, 12.06], [0.326, 8.301, 8.698], [8.377, 8.092, 12.207], [5.387, 7.601, 8.306], [7.51, 8.94, 7.239], [6.592, 9.744, 12.814], [4.141, 9.182, 13.167], [2.685, 3.723, 8.04], [7.8, 0.941, 7.83], [1.497, 1.534, 11.483], [9.202, 10.196, 5.684], [5.195, 9.666, 12.04], [0.176, 9.542, 6.015], [3.112, 6.245, 11.312], [9.549, 5.746, 5.936], [4.217, 2.068, 11.168], [10.297, 6.463, 11.986], [5.148, 8.707, 6.044], [6.307, 1.23, 8.477], [0.181, 9.492, 7.629], [1.737, 9.005, 11.157], [5.391, 3.118, 11.524], [9.641, 8.017, 9.802], [4.115, 6.417, 10.068], [7.317, 5.193, 9.361], [5.132, 10.328, 6.3], [3.888, 4.564, 14.693], [1.743, 5.409, 6.1], [5.978, 4.854, 8.542], [10.01, 3.936, 11.824], [0.517, 6.892, 7.907], [3.662, 2.033, 9.656], [3.84, 8.717, 14.661], [0.481, 6.482, 6.333], [0.49, 7.967, 5.548], [2.345, 2.781, 5.615], [3.814, 0.568, 5.755], [5.304, 8.669, 10.766], [1.63, 8.715, 9.564], [0.327, 1.524, 12.548], [2.765, 4.144, 6.47], [6.256, 7.944, 6.975], [7.62, 3.978, 10.36], [0.313, 0.749, 15.987], [8.501, 5.274, 8.212], [4.721, 0.634, 11.638], [6.557, 0.323, 5.637], [7.849, 10.387, 6.568], [7.268, 8.343, 13.324], [0.296, 9.002, 11.881], [1.267, 0.123, 5.443], [1.179, 2.18, 10.0], [5.297, 0.058, 7.926], [2.272, 2.344, 8.786], [1.971, 1.234, 7.656], [5.749, 4.013, 7.152], [7.004, 6.656, 6.357], [9.736, 7.858, 11.442], [9.735, 2.257, 24.011], [7.793, 8.724, 14.82], [7.226, 5.714, 18.819], [0.419, 5.645, 20.331], [9.585, 0.459, 20.462], [3.337, 4.005, 24.438], [1.894, 7.504, 22.916], [4.485, 5.754, 24.004], [2.721, 7.706, 19.006], [2.417, 9.493, 14.962], [4.443, 4.196, 20.333], [9.733, 5.756, 24.02], [5.735, 5.755, 22.419], [5.777, 0.504, 24.385], [0.253, 2.187, 20.305], [1.598, 7.575, 20.791], [8.585, 7.507, 24.446], [3.981, 5.53, 12.462], [8.588, 0.513, 24.446], [9.038, 9.132, 18.732], [8.586, 4.005, 24.441], [4.483, 9.251, 24.01], [0.15, 9.228, 20.321], [0.484, 9.249, 22.434], [5.704, 5.823, 15.59], [6.809, 9.311, 16.402], [3.986, 9.313, 18.834], [0.528, 4.008, 24.384], [6.808, 7.59, 20.777], [3.055, 7.08, 17.08], [9.663, 5.464, 18.614], [3.012, 9.253, 22.622], [9.689, 7.344, 20.151], [4.38, 7.267, 20.098], [2.93, 0.536, 19.161], [8.264, 2.257, 22.622], [0.528, 0.506, 24.384], [7.15, 7.506, 22.912], [2.445, 2.168, 14.63], [3.336, 7.504, 24.437], [9.735, 9.255, 24.021], [5.751, 5.838, 20.33], [8.263, 9.258, 22.635], [3.009, 5.754, 22.621], [8.082, 0.568, 19.05], [0.491, 2.255, 22.429], [1.614, 0.497, 20.784], [6.932, 0.449, 20.732], [0.483, 5.759, 22.432], [3.015, 2.253, 22.628], [5.777, 4.011, 24.384], [5.476, 2.299, 20.312], [3.337, 0.502, 24.44], [5.536, 9.247, 20.211], [1.683, 3.919, 20.78], [6.953, 4.012, 20.778], [1.441, 9.318, 18.819], [7.151, 0.507, 22.918], [1.608, 2.267, 18.85], [8.262, 5.757, 22.631], [5.776, 7.501, 24.38], [8.269, 3.891, 19.172], [7.148, 4.007, 22.912], [2.881, 3.86, 19.034], [4.483, 2.254, 24.017], [4.415, 0.508, 20.605], [5.737, 2.261, 22.434], [7.664, 4.069, 16.853], [0.527, 7.506, 24.394], [5.738, 9.25, 22.427], [1.899, 4.004, 22.912], [1.9, 0.503, 22.913], [6.611, 5.649, 17.092], [7.757, 2.492, 15.82], [1.955, 5.748, 19.05], [3.818, 5.618, 16.329], [2.904, 0.724, 17.049], [4.114, 2.223, 18.823], [1.967, 0.698, 15.573], [2.744, 4.347, 16.976], [6.319, 2.537, 14.939], [7.718, 0.784, 16.59], [2.72, 3.676, 13.669], [6.223, 7.119, 13.316], [4.952, 5.33, 17.825], [8.949, 7.249, 18.301], [3.713, 7.088, 14.71], [9.668, 3.951, 20.609], [7.377, 7.407, 17.15], [9.452, 2.595, 12.748], [10.113, 7.436, 17.09], [9.363, 2.223, 18.684], [5.009, 9.204, 15.701], [4.95, 6.045, 13.834], [1.348, 4.678, 13.449], [9.028, 2.676, 14.584], [6.554, 9.731, 18.457], [6.88, 2.295, 18.874]]}, "run_times": ["melt and quench of 2 cells with the learned potential PET-MAD, 64 runs (170 atoms): 2,884 to 5,459 s each on 4 vCPUs (AMD EPYC).", "r²SCAN relaxation, 127 runs (170 atoms): 126 to 1,342 s each on 16 vCPUs (AMD EPYC, Intel Xeon).", "HSE06 single point, 4 runs (170 atoms): 478 to 1,537 s each on 16 vCPUs (AMD EPYC, Intel Xeon)."]}